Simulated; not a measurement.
{"formula": "LaPd2Sn", "space_group": "P6_3/mmc", "property": "electric field gradients and quadrupole couplings", "method": {"name": "r²SCAN", "program": "our DFT code", "known_error": "In our tests on 74 crystals, 83 quadrupole couplings of various elements lay typically 10% from the measured ones, and within 25% four times in five, though small ones can be far off."}, "notes": ["The gradients are for atoms at rest. Vzz is the tensor's principal value of largest size. A coupling is the size of eQVzz/h, for the isotope's tabulated quadrupole moment Q (Stone, IAEA, INDC(NDS)-0833, 2021).", "Spin–orbit coupling is left out, which can move the gradients at and beside Sn. In our tests it moved some heavy elements' by next to nothing, and Bi's in Bi₂Se₃ by over half.", "The gradient at Pd is what is left of large parts that cancel. In our repeats of gradients over 0.3 × 10²¹ V/m² that passed our other checks, our DFT code's and VASP's sizes differed by over a quarter at 3 of 36 sites of Pd and 12 of 55 of Pt."], "caution": "Some of these results are doubtful; see the notes after them.", "values": {"sites": {"La": {"Vzz_1e21_V_per_m2": -6.79, "asymmetry": 0.0, "Vzz_axis": "along c (towards a neighbouring Pd)", "isotope": "139La", "quadrupole_coupling_size_MHz": 33.8, "highest_NQR_line_MHz": 7.25}, "Pd": {"Vzz_1e21_V_per_m2": 8.58, "asymmetry": 0.0, "isotope": "105Pd", "quadrupole_coupling_size_MHz": 137, "highest_NQR_line_MHz": 41.1}, "Sn": {"Vzz_1e21_V_per_m2": 10.1, "asymmetry": 0.0}}}, "structure": {"cell": {"a": 4.65, "c": 9.502}, "sites": [["La", "2c", "1/3", "2/3", 0.25], ["Pd", "4f", "1/3", "2/3", 0.5712], ["Sn", "2a", 0, 0, 0]], "relaxed_in": "r²SCAN", "starting_structure": "a calculated one from the Alexandria database"}, "ground_state": {"method": "r²SCAN", "program": "our DFT code", "energy_above_hull_meV_per_atom": 28, "magnetic_order": "none"}, "notes_on_the_results": {"notes": ["At Pd and Sn, a coarser mesh of k-points may change the gradient by up to a quarter, or by 0.04 × 10²¹ V/m² where it is small.", "The remaining notes are on the crystal's structure and ground state.", "The crystal lies 28 meV per atom above another structure of this formula, one from Alexandria in space group Pnma."]}, "run_times": {"this_property": ["Our DFT code, r²SCAN single point with electric field gradients (8 atoms, 2,700 k-points): 11 s on 16 vCPUs (AMD EPYC).", "Our DFT code, r²SCAN single point with electric field gradients (8 atoms, 1,372 k-points): 14 s on 4 vCPUs (AMD EPYC).", "Together these used 3.9 vCPU-minutes."]}}